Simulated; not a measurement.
{"formula": "Li2TlI2Br", "space_group": "P-4m2", "property": "band gap", "method": {"name": "HSE06, without phonons or spin–orbit coupling, but for the values that name the coupling", "program": "dft", "known_error": "In our tests on ten halides of Tl or Pb, HSE06 without spin–orbit coupling missed the measured gap by 0.3 eV on average, either way."}, "notes": ["HSE06's band edges were sought on its k-mesh, at points where the ground state's bands lie at or near their edges, and where its own levels pointed to a narrower gap. So a place that symmetry doesn't fix is usually taken from those bands, and is only rough.", "The change that spin–orbit coupling makes to the gap is from HSE06 made self-consistent with it.", "In our tests on five halides of Tl or Pb, HSE06's gap with the coupling was 0.4 to 1.0 eV narrower than the measured one.", "Coordinates of k are in the reciprocal axes of the conventional cell."], "structure": {"cell": {"a": 4.246, "c": 10.324}, "sites": [["Li", "2g", 0, 0.5, 0.3674], ["Tl", "1a", 0, 0, 0], ["I", "2f", 0.5, 0.5, 0.1984], ["Br", "1d", 0, 0, 0.5]], "relaxed_in": "r²SCAN+rVV10", "starting_structure": "a calculated one, made by putting other elements into a structure from the Materials Project or the Crystallography Open Database and relaxing it with the learned potential PET-OMat"}, "values": {"band_gap_eV": 3.67, "gap_type": "indirect", "valence_top_at": "near k = (0.14, 0.14, 0)", "conduction_bottom_at": "A", "least_direct_gap_eV": 4.19, "least_direct_gap_at": "Z", "band_gap_with_spin_orbit_eV": 3.01, "least_direct_gap_with_spin_orbit_eV": 3.69}, "ground_state": {"method": "r²SCAN+rVV10", "program": "dft", "energy_above_hull_meV_per_atom": 24, "band_gap_eV": 3.2, "band_gap_with_spin_orbit_eV": 2.56, "magnetic_order": "none"}, "run_times": {"this_property": ["HSE06 single point with band energies, 2 runs (6 atoms): 8 s (18 k-points, bands at 3 k-points) and 14 s (36 k-points, bands at 6 k-points) on 16 vCPUs (Intel Xeon).", "HSE06+SOC single point with band energies (6 atoms, 18 k-points, bands at 3 k-points): 31 s on 16 vCPUs (Intel Xeon).", "Together these used 14 vCPU-minutes."]}}